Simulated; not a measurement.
{"formula": "Ti4Au3Sn2", "space_group": "C2/m", "property": "Mössbauer parameters", "of": {"nucleus": "119Sn"}, "method": {"name": "r²SCAN", "program": "dft", "known_error": "In our tests its isomer shifts missed 27 measured ones by 0.12 mm/s on average, and its splittings were typically a quarter off, and too large for tin(II)."}, "notes": ["The parameters are for atoms at rest. Velocities are for the γ ray of 23.87 keV. The splitting has the sign of eQVzz, for the excited level's tabulated quadrupole moment Q of −132 mb (Stone, IAEA, INDC(NDS)-0833, 2021).", "The hyperfine field rests on the calculated magnetic order, leaves out its orbital and dipolar parts, and isn't given as a value. At Sb in Pd₂MnSb it was 15% too large (Phys. Rev. C 13, OSTI 7362589).", "The isomer shift is against CaSnO₃ or SnO₂, from the density at the nucleus by a straight line that is fitted to the measured shifts of 27 sites. How well it ranks similar crystals hasn't been tested.", "Spin–orbit coupling is left out, which can move the gradients at and beside Au and Sn. In our tests it moved some heavy elements' by next to nothing, and Bi's in Bi₂Se₃ by over half.", "The gradients are those of the magnetic state, whose order, uneven filling of the orbitals or slight distortion can give a site a gradient or an asymmetry that the structure's symmetry forbids.", "The remaining notes are on the crystal's structure and ground state.", "r²SCAN can give a metal moments that are too large, or that the real one lacks, and can choose the wrong order."], "values": {"sites": {"Sn": {"isomer_shift_mm_per_s": 1.68, "quadrupole_splitting_mm_per_s": 1.63, "Vzz_1e21_V_per_m2": -18.3, "asymmetry": 0.65, "Vzz_axis": "at 33° to its shortest bond (to Ti)", "contact_hyperfine_field_T": null}}}, "structure": {"cell": {"a": 9.275, "b": 4.095, "c": 9.024, "beta": 109.33}, "sites": [["Ti", "4i", 0.0059, 0, 0.3389], ["Ti", "4i", 0.3349, 0, 0.112], ["Au", "2a", 0, 0, 0], ["Au", "4i", 0.3377, 0, 0.4336], ["Sn", "4i", 0.334, 0, 0.7794]], "relaxed_in": "r²SCAN", "starting_structure": "a calculated one from the Alexandria database"}, "ground_state": {"method": "r²SCAN", "program": "dft", "energy_above_hull_meV_per_atom": 48, "magnetic_order": "antiferromagnetic"}, "notes_on_the_results": {"notes": ["At Sn the calculation gives a contact hyperfine field of size 4.0 T.", "By Löwdin's projections, Sn's valence shell holds 1.46 s and 3.33 p electrons, of which the p orbital along the axis of Vzz holds 1.20 electrons, and the two across it 1.06 each on average. These counts move charge from anions to cations, so they compare only between sites with like neighbours, and to about 0.03 electron. In our tests an imbalance of under 0.2 electron followed the gradient poorly. In a few test crystals an s electron was worth about +3.6 mm/s of shift, and a p electron −0.4."]}, "run_times": {"this_property": ["r²SCAN single point with electric field gradients, 2 runs (18 atoms, spin-polarised): 69 s (288 k-points) and 1.7 min (648 k-points) on 16 vCPUs (AMD EPYC).", "r²SCAN single point (18 atoms, 288 k-points, spin-polarised): 85 s on 16 vCPUs (AMD EPYC).", "Together these used 68 vCPU-minutes."]}}